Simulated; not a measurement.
{"formula": "K2CaP2O7", "space_group": "P2_1/c", "property": "orbital make-up of the electronic states", "method": {"name": "r²SCAN, with Löwdin's projections of the states", "program": "our DFT code", "known_error": "In our tests on 61 crystals, our DFT code and VASP agreed within 0.05 eV on a centre and 1 point on a share nine times in ten, but another choice of orbitals often changes a share by 10 to 60% of itself, and typically moves a centre by 0.1 eV, or by 0.3 for an early metal's d and 0.7 for a metal's p."}, "notes": ["Our DFT code projects the states on free atoms' orbitals, made orthogonal by Löwdin's method, and our own script averages over energy, so counts and shares are approximate.", "A shell's centre is the mean energy of the middle 80% of its filled states, over all its element's atoms, and its marks are the means around their 10% and 90% points. Its count includes its share of the bonds, so a formally empty shell has one too.", "What a shell has below the lowest energy that is counted, as in the 2s bands of N, O and F, is left out, so its count can be short.", "Energies are from the valence-band top, and states are counted down to −12 eV, or −17 for K 3p. A shell may have gaps between its marks, so its centre is a mean and needn't be a level. Weight in a distant band can pull a mark far out, and the centre too.", "The shares of the highest filled and the lowest empty state are means over any states that are degenerate with them. Those within 0.3 eV can differ, since a flatter band nearby can outweigh that state.", "The empty d shell of Ca is projected on for the shares, and not for the counts.", "The d shell of Ca is wide enough to take in part of the neighbours' states, so its weight in the filled states can be too high.", "The remaining notes are on the crystal's structure and ground state.", "The gap in r²SCAN is typically 20 to 30% too narrow, by our tests."], "caution": "Some of these results are doubtful; see the notes after them.", "structure": {"cell": {"a": 9.807, "b": 5.681, "c": 14.211, "beta": 117.59}, "sites": [["K", "4e", 0.0092, 0.2358, 0.1353], ["K", "4e", 0.4656, 0.2308, 0.3208], ["Ca", "4e", 0.2685, 0.2379, 0.5194], ["P", "4e", 0.1714, 0.7445, 0.142], ["P", "4e", 0.322, 0.7196, 0.3744], ["O", "4e", -0.0008, 0.7379, 0.0691], ["O", "4e", 0.1806, 0.7051, 0.7583], ["O", "4e", 0.2503, 0.5454, 0.6222], ["O", "4e", 0.2506, 0.5109, 0.1483], ["O", "4e", 0.284, 0.0309, 0.8917], ["O", "4e", 0.3055, 0.6049, 0.9486], ["O", "4e", 0.4695, 0.7406, 0.3651]], "relaxed_in": "r²SCAN", "starting_structure": "a measured one from the Crystallography Open Database"}, "values": {"filled_shells": {"K 3p": {"electrons_per_atom": 6.0, "centre_eV": -11.41, "lower_mark_eV": -11.7, "upper_mark_eV": -11.1}, "P 3p": {"electrons_per_atom": 1.1, "centre_eV": -4.77, "lower_mark_eV": -8.2, "upper_mark_eV": -2.3}, "O 2p": {"electrons_per_atom": 5.1, "centre_eV": -2.44, "lower_mark_eV": -5.8, "upper_mark_eV": -0.4}}, "shares_within_0.3_eV_of_the_valence_band_top_percent": {"O 2p": 98, "Ca 3d": 1, "the rest": 1}, "shares_within_0.3_eV_of_the_conduction_band_bottom_percent": {"O 2p": 2, "Ca 3d": 1, "P 3p": 1, "the rest": 96}, "shares_of_the_highest_filled_state_percent": {"O 2p": 99, "the rest": 1}, "shares_of_the_lowest_empty_state_percent": {"Ca 3d": 1, "O 2p": 1, "the rest": 98}}, "ground_state": {"method": "r²SCAN", "program": "our DFT code", "energy_above_hull_meV_per_atom": 0, "magnetic_order": "none"}, "notes_on_the_results": {"notes": ["The highest energy at which K 3p holds most of the states is −11.01 eV, and the next band begins 1.75 eV above that.", "The rest of the states lies in shells that aren't named, such as most elements' outer s, or in no orbital, as between the atoms. At the conduction-band bottom it is so large that the named shells are a poor description. Most metals' empty p shells aren't projected on, so their neighbours' counts and shares take in part of that weight."]}, "run_times": {"this_property": ["Our DFT code, r²SCAN single point with density of states, 2 runs (48 atoms, 45 k-points, 300-point k-mesh for the density of states): 2.3 to 2.5 min each on 16 vCPUs (AMD EPYC).", "Of these, the runs added for the analysis of the shells (methods run: r²SCAN) used 37 vCPU-minutes.", "Of these, the runs added for the analysis of the band edges (methods run: r²SCAN) used 39 vCPU-minutes.", "A calculation may also rest on runs that weren't added for it."]}}